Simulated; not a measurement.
{"formula": "HgSb2Se2Cl2", "space_group": "C2/m", "property": "effective masses", "method": {"name": "r²SCAN+rVV10 without spin–orbit coupling or phonons, as the bare bands' conductivity masses, averaged over each edge's carriers at 300 K", "program": "The DFT code and BoltzTraP2 26.3.1", "known_error": "In our tests against HSE06 with spin–orbit coupling, r²SCAN's mean masses were 8% off for the electrons of 12 semiconductors and 13% off for the holes of nine, which were mostly too light."}, "notes": ["A carrier's mass is the harmonic mean over directions.", "The distance to the next band is the least at one k-point, among the states within 0.1 eV of the edge.", "Spin–orbit coupling on its heavy atoms can change the masses markedly.", "Coordinates of k are in the reciprocal axes of the conventional cell.", "The remaining notes are on the crystal's structure and ground state.", "Without spin–orbit coupling, a narrow gap in r²SCAN+rVV10 of a compound of Sb, Te, Hg or Tl can be too wide as well as too narrow."], "values": {"electron_mass_mₑ": 0.19, "electron_masses_by_direction_mₑ": {"at 29° from the normal to the ab plane": 0.076, "along b": 0.87, "at 7° from [10−1]": 0.88}, "electron_mass_within_layers_mₑ": 0.14, "electron_density_of_states_mass_mₑ": 0.36, "effective_density_of_conduction_states_at_300_K_per_cm3": 5.5e+18, "conduction_bottom_at": "Γ", "distance_to_the_next_conduction_band_eV": 1.3, "hole_mass_mₑ": 0.39, "hole_masses_by_direction_mₑ": {"at 16° from the normal to the ab plane": 0.2, "along b": 0.62, "at 16° from a": 0.89}, "hole_mass_within_layers_mₑ": 0.33, "hole_density_of_states_mass_mₑ": 0.74, "effective_density_of_valence_states_at_300_K_per_cm3": 1.6e+19, "valence_top_at": "near k = (0.93, 0.38, −0.5)", "distance_to_the_next_valence_band_eV": 0.3}, "structure": {"cell": {"a": 14.533, "b": 3.942, "c": 7.107, "beta": 106.74}, "sites": [["Hg", "2a", 0, 0, 0], ["Sb", "4i", 0.1291, 0, 0.4598], ["Se", "4i", 0.2983, 0, 0.7319], ["Cl", "4i", 0.4033, 0, 0.283]], "relaxed_in": "r²SCAN+rVV10", "starting_structure": "a calculated one from the Alexandria database"}, "ground_state": {"method": "r²SCAN+rVV10", "program": "dft", "energy_above_hull_meV_per_atom": 50, "magnetic_order": "none"}, "run_times": {"this_property": ["r²SCAN+rVV10 single point with band energies, 5 runs (7 atoms, 135 k-points): from 5 s (bands at 320 k-points) to 16 s (bands at 254 k-points) on 16 vCPUs, summing to 51 s.", "r²SCAN+rVV10 single point with band energies (7 atoms, 135 k-points, bands at 1 k-point): 10 s on 4 vCPUs (Intel Xeon).", "BoltzTraP2, band interpolation and Boltzmann transport (7 atoms, 3 bands, 592 irreducible k-points): 6 s on 4 vCPUs (AMD EPYC).", "Together these used 15 vCPU-minutes."]}}